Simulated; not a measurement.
{"formula": "PmTbS3", "space_group": "Pnma", "property": "relaxed structure and formation energy", "method": {"name": "r²SCAN", "program": "our DFT code", "known_error": "On compounds of trivalent lanthanides with 4f in the core in our tests, it missed measured volumes by 1.5% and five formation enthalpies by 0.1 eV per atom on average. Its competing phases and elements may have used any of our builds. Put on one zero, their energies agreed within 0.13 meV per atom in nine of ten, but about one magnetic run in fifty ended in another state."}, "notes": ["A learned potential took the relaxation's first steps, and DFT finished it. No distortion of lower symmetry was looked for, except any that an order of spins or orbitals brings, so the crystal may be unstable against one.", "The hull is built from a list of measured and predicted phases of these elements, in the same method. Most of those were relaxed by a learned potential and then loosely by DFT, which in a few left the potential's cell as it was.", "The density takes Pm's mass number as 145.", "A label such as S1 counts that element's sites, in the structure's order.", "The formation energy is relative to double hcp Pm, hcp Tb (taken without spin, though weak 5d moments would lower that metal by about 20 meV per atom in r²SCAN with 4f frozen) and orthorhombic S₈.", "Our list of phases has no other structure of this formula, so none was compared.", "Pm and Tb are calculated as trivalent, with their 4f electrons held in the core, so those moments and levels are left out. Their PAW files are pslibrary's, regenerated with an added f projector that was set by agreement with VASP.", "Holding 4f in the core leaves false steps in formation energy from one lanthanide to the next. The energy above the hull mostly cancels these steps. A frozen 4f shell overstates the lanthanides' contraction. In our r²SCAN tests against measured cells, insulators' volumes were typically 2% too large with Pr or Nd and 1 to 2% too small with Dy to Tm, against 0.5% too large with Y, La or Lu.", "Promethium has no stable isotope, so this crystal is radioactive."], "values": {"formation_energy_eV_per_atom": -2.414, "energy_above_hull_meV_per_atom": 0, "band_gap_eV": 1.06, "gap_is_direct": true, "least_direct_gap_eV": 1.06, "density_g_per_cm3": 5.88, "volume_Å3_per_atom": 22.59, "magnetic_order_without_4f_moments": "none", "dimensions_of_bonding": 3, "is_polar": false, "nearest_neighbours_Å": {"Tb–S": 2.75, "Pm–S": 2.8}, "neighbours": {"Pm": "8 S at 2.80 to 3.11 Å", "Tb": "7 S at 2.75 to 2.92 Å", "S1": "3 Tb (2 at 2.75 and 1 at 2.92 Å) and 2 Pm at 3.10 and 3.11 Å", "S2": "4 Pm (2 at 2.80 and 2 at 2.94 Å) and 1 Tb at 2.81 Å", "S3": "3 Tb (2 at 2.79 and 1 at 2.92 Å) and 2 Pm at 2.91 Å"}, "shortest_distances_of_other_pairs_Å": {"Pm–Tb": 3.89, "Pm–Pm": 3.97, "Tb–Tb": 3.97}, "lowest_mixture_of_other_formulas": [{"formula": "Pm2S3", "space_group": "Pnma", "share_of_atoms": 0.5, "formation_energy_eV_per_atom": -2.397, "structure_is_by_analogy": true}, {"formula": "Tb2S3", "space_group": "Pnma", "share_of_atoms": 0.5, "formation_energy_eV_per_atom": -2.41, "structure_is_from": "the Materials Project"}], "energy_above_that_mixture_meV_per_atom": -10}, "structure": {"cell": {"a": 7.389, "b": 3.974, "c": 15.383}, "sites": [["Pm", "4c", 0.1431, 0.25, 0.2022], ["Tb", "4c", 0.2675, 0.25, 0.9566], ["S", "4c", 0.0112, 0.25, 0.394], ["S", "4c", 0.1491, 0.25, 0.7834], ["S", "4c", 0.3749, 0.25, 0.5641]], "relaxed_in": "r²SCAN", "before_relaxation": {"source": "a calculated one from the Alexandria database", "space_group": "Pnma", "cell": {"a": 7.394, "b": 3.98, "c": 15.396}, "sites": [["Pm", "4c", 0.1435, 0.25, 0.2024], ["Tb", "4c", 0.2675, 0.25, 0.9566], ["S", "4c", 0.0108, 0.25, 0.3936], ["S", "4c", 0.1483, 0.25, 0.7833], ["S", "4c", 0.3753, 0.25, 0.5643]]}}, "notes_on_the_results": {"notes": ["Through its 8 S, Pm shares faces with 4 Pm and 1 Tb, edges with 4 Tb, and corners with 4 Pm and 5 Tb. Through its 7 S, Tb shares a face with 1 Pm, edges with 4 Pm and 6 Tb, and corners with 5 Pm.", "No moments survive from a start with parallel spins.", "The band gap is direct, at Γ.", "At its size, the gap in r²SCAN is typically 20 to 40% too narrow, by our tests, and can be under half the real one."]}, "run_times": {"relaxation_and_ground_state": ["The learned potential PET-OMat, first guess at the structure, which DFT may not use (20 atoms): 13 s on 4 vCPUs (AMD EPYC).", "Our DFT code, r²SCAN single point, 2 runs (20 atoms): 46 s (100 k-points) and 92 s (24 k-points, spin-polarised) on 4 vCPUs (Intel Xeon).", "Our DFT code, r²SCAN relaxation (20 atoms, 40 k-points, 6 steps): 14 s on 16 vCPUs (Intel Xeon).", "Our DFT code, r²SCAN single point with band energies (20 atoms, 24 k-points, bands at 44 k-points): 12 s on 16 vCPUs (Intel Xeon).", "Our DFT code, r²SCAN single point with band energies, 2 runs (20 atoms, 24 k-points): 24 s (bands at 7 k-points) and 28 s (bands at 15 k-points) on 4 vCPUs (Intel Xeon).", "Together these used 20 vCPU-minutes."]}}